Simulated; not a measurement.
{"step": "MeCpH* → (MeCp)* + H*", "abbreviations": {"MeCpH": "1-methylcyclopentadiene, C6H8", "MeCp": "methylcyclopentadienyl, C6H7"}, "face": "HfSi(210)", "about": "Part of a network of reactions for the thermal atomic layer deposition of HfSi on itself. The slab was cut from the crystal at rev-vdW-DF2's lattice (a = 6.878, b = 3.778, c = 5.234 Å), and is 6.0 Å thick, with its lowest 42% of atoms held and Si outermost. In rev-vdW-DF2 it had the lowest surface energy of 39 endings of 9 low-index faces that aren't polar, each in its smallest cell, at chemical potentials midway between those of the film's equilibria with its two neighbouring solids. In rev-vdW-DF2's tests of this slab with Cl, CO and an adatom, a finer k-mesh than the energies' moved an energy of adsorption by up to 0.004 eV (0.2%), a wider cell (where the site was the same) by 0.009 eV (0.5%), and more held layers by 0.07 eV (4.1%), where the percentages are of those energies' mean size.", "method": "Plane-wave PAW DFT in our DFT code. rev-vdW-DF2 made the structures and vibrations, from starts that learned potentials proposed, and r²SCAN+rVV10, optB88-vdW and RPBE are single points on those structures. optB88-vdW is close kin to rev-vdW-DF2, so their agreement shows little, and RPBE has no dispersion, so it binds large fragments too weakly. A star marks what is adsorbed. Each fragment is alone in its cell on a clean face, where a film that grows is crowded and rough. Energies are electronic, with no zero-point energy unless they say so. The slab is Hf24Si24, with its lowest 20 atoms held, in a cell of 1.07 nm² by 22.5 Å, with a dipole correction. Its k-mesh is 2×2 shifted for structures and 3×3 for energies, which are extrapolated from a Gaussian smearing of 0.2 eV. Each energy had a search for lower electronic states. rev-vdW-DF2's also tested for a magnet, and the other methods have spin only where it found one. Wavenumbers are with the slab held still, so by the reduced mass the stretch of a bond to one of its atoms is too low, by up to about half where that atom is much the lighter. Reactants and products are each at their lowest found, and apart, from runs that aren't among those timed here. Free molecules and solids were relaxed in rev-vdW-DF2 too, in cells and meshes of their own, and each method has one cutoff for them and the slab. Atoms count as bonded within 1.22 times the sum of their covalent radii plus 0.1 Å, and hollows of different stacking aren't told apart.", "search": "The learned potential PET-MAD began 18 scans and 40 guesses with the bonds half made, and refined the lowest, which it also tried at 24 other places. Another learned potential climbed from 32 copies of the lowest tops. DFT tried 3 of the lowest paths, and a lower one may exist. Moves between sites and conformers are taken to be faster than the step. One calculator jumped between all these structures, which is the likely cause of any warning on its trajectory's energy.", "known_errors": ["Against 15 barriers of small molecules on Ru, Rh, Ir and NiAl, derived from measurements (three are those of functionals that match molecular beams, one of them RPBE), the mean absolute error was 0.41 eV (46% of the mean size) in rev-vdW-DF2, 0.50 (55%) in r²SCAN+rVV10, 0.35 (39%) in optB88-vdW and 0.16 (18%) in RPBE. On average rev-vdW-DF2 put the 7 from the gas 0.56 eV (77%) too low, the 5 splittings on the surface 0.29 eV (31%) too low and the 3 recombinations 0.28 eV (22%) too high. In rev-vdW-DF2, 29 differences between them of over 0.2 eV (0.87 on average) were 58% off, and 86% had the right sign. So rev-vdW-DF2 missed our pass mark (0.2 eV and 25%, with differences under 50% off and 85% right in sign). RPBE met it. Trends between faces are barely tested. No measured case had a halogen, a precursor or a large ligand, or was on Mo or a silicide.", "A random 162 steps were searched again on PET-MAD alone, about three times as hard and from another seed. In rev-vdW-DF2 its top was over 0.1 eV lower (about 14% of a typical barrier) in 24, and that much higher in 11. Only 10 of the lower ones were converged saddles that lead to the products, and those were at most 0.5 eV lower.", "As a test of the program alone, VASP made r²SCAN+rVV10 single points on the same structures for 1099 steps of smaller fragments without spin. Its barriers differed from our DFT code's by a mean 0.004 eV (0.6% of their mean size), and by at most 0.03."], "outcome": "The top is a saddle that was converged on DFT's forces, with a negative curvature along its mode. DFT relaxations from its two sides gave the structures before and after it. Those could stop at 0.05 eV/Å, so either may be a shelf and no true minimum. The saddle's mode hardly changes the reacting C–H distance, so it's mainly another motion, such as a turn, a slide or an approach to the slab.", "top_above_the_reactants_eV": {"rev-vdW-DF2": 0.56, "r²SCAN+rVV10": 0.63, "optB88-vdW": 0.52, "RPBE": 0.42, "range": "0.21 eV, 39% of their mean size (0.11 eV without RPBE)"}, "top_above_the_free_molecule_eV": {"rev-vdW-DF2": -0.69, "r²SCAN+rVV10": -0.7, "optB88-vdW": -0.7, "RPBE": 0.52, "range": "1.22 eV, 187% of their mean size (0.01 eV without RPBE)", "signs": "differ, but only by RPBE's"}, "reaction_energy_eV": {"rev-vdW-DF2": -0.62, "r²SCAN+rVV10": -0.6, "optB88-vdW": -0.67, "RPBE": -0.66, "range": "0.07 eV, 11% of their mean size (0.07 eV without RPBE)", "signs": "agree"}, "rates": {"about": "By transition-state theory, at kT/h over the highest in free energy of the top and the two sides, with no tunnelling, diffusion or count of equivalent paths. Where two fragments meet, a constant is per site, and is to be multiplied by both coverages. The adsorbate's atoms vibrate harmonically on a rigid slab, with imaginary modes and those under 50 cm⁻¹ raised to that, which understates the entropy of what is loosely bound.", "°C": [200, 300, 400], "forward": {"rev-vdW-DF2_zero_point_change_to_the_top_eV": -0.02, "rev-vdW-DF2_prefactor_over_the_top_at_300_°C_per_s": "1.5e+13", "log10_rate_constant_per_s": {"rev-vdW-DF2": [7.4, 8.5, 9.2], "r²SCAN+rVV10": [6.7, 7.9, 8.7], "optB88-vdW": [7.8, 8.8, 9.5], "RPBE": [8.9, 9.7, 10.2], "range": [2.2, 1.8, 1.5], "range_without_RPBE": [1.1, 0.9, 0.8]}}, "backward": {"rev-vdW-DF2_zero_point_change_to_the_top_eV": 0.05, "rev-vdW-DF2_prefactor_over_the_top_at_300_°C_per_s": "6.9e+12", "log10_rate_constant_per_s": {"rev-vdW-DF2": [-0.3, 2.0, 3.6], "r²SCAN+rVV10": [-0.9, 1.6, 3.2], "optB88-vdW": [-0.4, 1.9, 3.6], "RPBE": [0.7, 2.8, 4.3], "range": [1.6, 1.2, 1.1], "range_without_RPBE": [0.6, 0.4, 0.4]}}, "from_the_gas": {"about": "Of an ideal gas that is trapped at every collision, and then either leaves or takes this step, on 15 sites a nm².", "collisions_per_site_and_s_at_10_Pa": [9000.0, 8200.0, 7600.0], "log10_chance_per_collision": {"rev-vdW-DF2": [0.0, -0.1, -0.3], "r²SCAN+rVV10": [0.0, 0.0, -0.2], "optB88-vdW": [0.0, 0.0, -0.2], "RPBE": [-11.0, -9.9, -9.1], "range": [11.0, 9.9, 8.9], "range_without_RPBE": [0.0, 0.1, 0.1]}}}, "in_rev-vdW-DF2": {"apart": {"MeCpH*": "C to 1 Hf (×2); C to 2 Hf; C to 1 Si", "(MeCp)*": "C to 1 Hf (×5)", "H*": "H to 2 Hf"}, "along_the_path": {"before": {"eV_against_the_top_on_the_structures_mesh": -0.33, "parting_C12–H14_Å": 1.1, "bonded": "C to 1 Hf (×3)"}, "top": {"eV_against_the_top_on_the_structures_mesh": 0.0, "parting_C12–H14_Å": 1.14, "bonded": "C to 1 Hf (×5)"}, "after": {"eV_against_the_top_on_the_structures_mesh": -0.85, "parting_C12–H14_Å": 2.64, "bonded": "C to 1 Hf (×5); H to 2 Hf"}}, "at_the_top": {"bonds_to_the_slab_Å": {"C5–Hf(s)": [2.7], "C6–Hf(s)": [2.68], "C8–Hf(s)": [2.54], "C10–Hf(s)": [2.46], "C12–Hf(s)": [2.63]}, "own_bonds_Å": {"C1–C5": 1.49, "C5–C6": 1.38, "C6–C8": 1.44, "C8–C10": 1.4, "C5–C12": 1.5, "C10–C12": 1.51}, "bader_charge_e": -0.33, "bader_charges_e": {"C1": 0.03, "C5": -0.12, "C6": -0.1, "C8": -0.14, "C10": -0.2, "C12": -0.08}, "work_function_eV": {"clean": 4.4, "with_it": 3.52}, "d_band_centre_of_the_bonded_atoms_when_clean_eV": 1.36, "largest_move_of_a_slab_atom_Å": 0.6, "wavenumbers_cm-1": "180i 46 84 99 124 189 215 273 317 320 533 602 730 795 810 845 859 882 919 966 988 1022 1048 1061 1152 1221 1255 1343 1351 1364 1400 1412 1424 1518 2487 2895 2908 2954 3018 3123 3134 3153", "structure_Å": "C1 0.00 0.00 2.93; H2 0.80 -0.48 2.35; H3 -0.92 -0.58 2.76; H4 0.28 -0.09 4.00; C5 -0.17 1.43 2.57; C6 -1.34 2.16 2.50; H7 -2.34 1.75 2.57; C8 -1.05 3.56 2.33; H9 -1.79 4.36 2.30; C10 0.34 3.74 2.30; H11 0.87 4.69 2.38; C12 0.99 2.39 2.52; H13 1.64 2.36 3.42; H14 1.72 2.11 1.70; Hf(s) -0.13 2.63 0.15"}}, "notes": ["In RPBE the reactant lies above the free molecule at this structure, so that method's rates here mean little.", "No barrier was sought between the gas and its adsorbed state."], "run_times": ["a search for a fragment's poses with the learned potential PET-MAD (62 atoms): 407 s on 16 vCPUs (Intel Xeon).", "a search for a step's saddles with the learned potential PET-MAD (62 atoms): 640 s on 16 vCPUs (Intel Xeon).", "rev-vdW-DF2 search for a saddle and its ends in our DFT code, with the learned potential PET-MAD choosing the steps, 2 runs (62 atoms): 250 to 1,088 s each on 16 vCPUs (AMD EPYC, Intel Xeon).", "rev-vdW-DF2 relaxation of a slab in our DFT code (48 atoms): 69 s on 16 vCPUs (Intel Xeon).", "rev-vdW-DF2 single point on a slab in our DFT code, with a search for lower electronic states, 3 runs (48 to 62 atoms): 25 to 384 s each on 16 vCPUs (Intel Xeon).", "r²SCAN+rVV10 single point on a slab in our DFT code, with a search for lower electronic states, 2 runs (48 to 62 atoms): 90 to 257 s each on 16 vCPUs (AMD EPYC, Intel Xeon).", "optB88-vdW single point on a slab in our DFT code, with a search for lower electronic states, 2 runs (48 to 62 atoms): 50 to 145 s each on 16 vCPUs (AMD EPYC, Intel Xeon).", "RPBE single point on a slab in our DFT code, with a search for lower electronic states, 2 runs (48 to 62 atoms): 24 to 35 s each on 16 vCPUs (AMD EPYC).", "searches for saddles and their ends with a learned potential, and not DFT (62 atoms): 9 s on one shared H100.", "rev-vdW-DF2 force constants of an adsorbate by finite differences in our DFT code, 3 runs (62 atoms): 301 to 552 s each on 16 vCPUs (AMD EPYC, Intel Xeon)."]}